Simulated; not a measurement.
{"material": "amorphous B₀.₈Hf₀.₂O₁.₆ on monolayer MoTe₂", "family": "amorphous insulators on monolayer channels", "design": {"channel": "MoTe2", "host": "B", "guest": "Hf", "share": 0.2, "nitrogen": 0}, "what": "one periodic stack of amorphous B₀.₈Hf₀.₂O₁.₆ and monolayer MoTe₂, with two interfaces", "formula": "Hf13Mo12B52H8O108Te24", "method": "A stack is periodic, with one perfect trigonal prismatic sheet of 12 formula units between the two faces of a film of the insulator. The film was melted and quenched alone by the learned potential PET-MAD, with every mass set to 25 u, and four hydrogens on each face, which extra anions balance (two H₂O in an oxide). Restraints kept it within 21 Å, the anions apart, and each hydrogen on an anion near its face. That potential, with D3's dispersion, laid the sheet on the film and set the stack's height. Then r²SCAN+rVV10 relaxed its atoms for up to about eight steps at Γ, and r²SCAN at one other k-point lined up the sheet and the film's middle by the potentials at their atoms. The insulator's edges are medians over 6 cells of the glass alone, which PET-MAD quenched and r²SCAN relaxed. They are from PBE0 with 1/ε∞ of exact exchange, in one snapshot of PET-MAD's zero-point and 300 K vibrations. The sheet is cut from the 2H crystal, as r²SCAN+rVV10 relaxes that. Its edges are the free sheet's in HSE06, each moved as spin–orbit coupling moves r²SCAN's. The code is our DFT code, but for the crystal, the spin–orbit shifts and the glass's ε∞, which are VASP's.", "check_against_measurements": {"summary": "This method failed its check, against 20 barriers for holes by photoemission on MoS₂ and WS₂ of one or more layers. A change of insulator was 1.31 eV off (root mean square), where 0.5 was allowed and predicting no change gives 1.28. The values were 1.0 eV off, and the worst, one each of TiO₂ and ZnO, 2.5 eV. Three changes of channel on silica were 0.95 eV off, against 0.57. Six conduction edges by internal photoemission were from 0.4 eV too low to 1.4 eV too high. These figures are from before hydrogen was tethered to the anions in the melt. The channel's gap, which the barrier for electrons subtracts, is unchecked, as are the density, the permittivity and the bonds.", "properties": {}}, "caveats": ["The barriers rest on the dipoles of the film's faces, which the potential and the assumed amount of hydrogen set, and the standard errors leave that out. The potential feels no long-range field, and nothing keeps a film unpolarised. So a stack's barriers are for the film's middle, between faces whose own can differ by 2 eV. An insulator that is grown on a sheet may meet it quite differently, and its screening of the sheet's gap isn't included.", "A stack has a gap if r²SCAN gives it over 0.3 eV at its one k-point. The others are averaged in, and the mean is unsound if they are the majority.", "By our own rule, a cell is partly crystallised if its cations' strongest Bragg peak is over half a perfect crystal's. Glassy ones have 0.15 to 0.4 of it, and some lie between.", "The hybrid's gaps of these glasses can miss those of real films by about 2 eV either way. Silica's is 9.9 eV against a measured 8.9 (Afanas'ev and Stesmans, 2000).", "The quick quench leaves defects in some films, such as molecules of water, or silicon with under four anions."], "this_stack": {"electron_barrier_ev": 2.996, "hole_barrier_ev": 4.668, "r2scan_gap_at_one_k_point_ev": 1.531}, "mean_of_all_stacks": {"electron_barrier_ev": 2.678, "hole_barrier_ev": 4.985, "percent_with_a_gap": 100.0}, "partly_crystallised": false, "strongest_bragg_peak_of_the_cations": 0.156, "closest_pair_across_without_hydrogen": {"atoms": "Te–O", "angstrom": 3.19}, "hydrogens_on_no_anion": 0, "oxygens_with_two_or_more_hydrogens": 0, "quench_ps": 15.0, "structure_from_learned_potential": {"lattice_angstrom": [[12.271, 0.0, 0.0], [-6.135, 10.627, 0.0], [0.0, 0.0, 27.721]], "sites_fractional": [["Mo", 0.1874, 0.6902, 0.0711], ["Te", 0.854, 0.3578, 0.0048], ["Te", 0.8545, 0.3573, 0.1343], ["Mo", 0.3533, 0.023, 0.0707], ["Te", 0.0222, 0.691, 0.0055], ["Te", 0.0202, 0.6903, 0.1355], ["Mo", 0.1887, 0.1908, 0.0694], ["Te", 0.8545, 0.8564, 0.0053], ["Te", 0.8544, 0.8582, 0.1348], ["Mo", 0.3543, 0.5241, 0.0703], ["Te", 0.0216, 0.1908, 0.0045], ["Te", 0.0213, 0.1914, 0.1331], ["Mo", 0.5206, 0.8571, 0.0705], ["Te", 0.1884, 0.5252, 0.0056], ["Te", 0.1868, 0.5223, 0.1354], ["Mo", 0.5213, 0.3582, 0.0704], ["Te", 0.1877, 0.0227, 0.0054], ["Te", 0.1872, 0.0246, 0.1353], ["Mo", 0.6876, 0.6908, 0.0702], ["Te", 0.3556, 0.3579, 0.0053], ["Te", 0.3544, 0.3573, 0.1346], ["Mo", 0.8537, 0.0239, 0.0692], ["Te", 0.5206, 0.6903, 0.0055], ["Te", 0.5211, 0.6904, 0.1352], ["Mo", 0.6875, 0.1904, 0.0699], ["Te", 0.353, 0.8558, 0.0061], ["Te", 0.3543, 0.857, 0.1358], ["Mo", 0.8545, 0.5247, 0.0701], ["Te", 0.5194, 0.1904, 0.0061], ["Te", 0.5213, 0.1904, 0.1349], ["Mo", 0.0213, 0.8572, 0.0704], ["Te", 0.6875, 0.5239, 0.0054], ["Te", 0.6881, 0.5246, 0.135], ["Mo", 0.0214, 0.3582, 0.0694], ["Te", 0.6857, 0.023, 0.0048], ["Te", 0.6885, 0.0246, 0.1346], ["O", 0.7119, 0.3695, 0.8245], ["O", 0.2012, 0.4353, 0.641], ["O", 0.4034, 0.6277, 0.6154], ["O", 0.898, 0.1997, 0.3033], ["O", 0.1208, 0.9594, 0.3498], ["B", 0.567, 0.1314, 0.4391], ["O", 0.655, 0.9706, 0.3771], ["O", 0.6287, 0.074, 0.2887], ["B", 0.1866, 0.6462, 0.4486], ["O", 0.4151, 0.9537, 0.2639], ["O", 0.5621, 0.8787, 0.6816], ["B", 0.7436, 0.3293, 0.3999], ["O", 0.0434, 0.0936, 0.5634], ["O", 0.1646, 0.6571, 0.8867], ["B", 0.4732, 0.6522, 0.4203], ["B", 0.4913, 0.6893, 0.5787], ["O", 0.4365, 0.5386, 0.4371], ["O", 0.5998, 0.4539, 0.6914], ["Hf", 0.3465, 0.627, 0.3127], ["O", 0.4938, 0.0084, 0.4314], ["O", 0.206, 0.6714, 0.6925], ["B", 0.7449, 0.0003, 0.4131], ["O", 0.3485, 0.0573, 0.3557], ["O", 0.6646, 0.1979, 0.4009], ["O", 0.349, 0.0662, 0.6088], ["B", 0.4999, 0.9416, 0.6905], ["O", 0.2459, 0.6785, 0.777], ["B", 0.7157, 0.5233, 0.7125], ["O", 0.382, 0.3352, 0.6728], ["B", 0.9292, 0.615, 0.5424], ["B", 0.3909, 0.1835, 0.3473], ["O", 0.7621, 0.7377, 0.3099], ["B", 0.2452, 0.784, 0.788], ["O", 0.185, 0.4735, 0.8827], ["Hf", 0.6728, 0.8129, 0.5057], ["O", 0.6856, 0.0562, 0.5769], ["B", 0.4877, 0.3986, 0.5464], ["O", 0.865, 0.9776, 0.6491], ["B", 0.9297, 0.4807, 0.3503], ["O", 0.0163, 0.655, 0.5789], ["O", 0.2497, 0.2965, 0.7611], ["O", 0.0867, 0.8762, 0.5807], ["O", 0.5638, 0.7112, 0.2842], ["O", 0.3062, 0.1571, 0.8913], ["O", 0.0057, 0.0017, 0.4857], ["O", 0.1527, 0.4861, 0.7367], ["B", 0.1366, 0.2803, 0.7789], ["B", 0.2281, 0.3555, 0.272], ["O", 0.2203, 0.0731, 0.5102], ["B", 0.0854, 0.7735, 0.5977], ["B", 0.3426, 0.8805, 0.3013], ["O", 0.4498, 0.9717, 0.651], ["O", 0.5753, 0.5465, 0.3256], ["O", 0.3105, 0.2272, 0.3364], ["B", 0.0525, 0.2799, 0.4682], ["O", 0.4777, 0.6469, 0.5317], ["O", 0.4901, 0.9812, 0.7364], ["O", 0.3914, 0.8202, 0.3289], ["B", 0.6349, 0.261, 0.8485], ["O", 0.1114, 0.3342, 0.2829], ["O", 0.4541, 0.3232, 0.7512], ["O", 0.5228, 0.1662, 0.8305], ["O", 0.068, 0.2367, 0.4242], ["O", 0.5076, 0.6191, 0.8659], ["O", 0.3891, 0.385, 0.521], ["O", 0.2891, 0.8361, 0.8338], ["B", 0.2145, 0.9569, 0.7603], ["B", 0.286, 0.5244, 0.6089], ["O", 0.2032, 0.6115, 0.2712], ["Hf", 0.3239, 0.4935, 0.4954], ["B", 0.6272, 0.8309, 0.2637], ["O", 0.3354, 0.4601, 0.2888], ["O", 0.0669, 0.6344, 0.4532], ["O", 0.1549, 0.9968, 0.7304], ["O", 0.0818, 0.0353, 0.6582], ["O", 0.1587, 0.7854, 0.6375], ["Hf", 0.6981, 0.9592, 0.6336], ["B", 0.1221, 0.7019, 0.6745], ["O", 0.5155, 0.2704, 0.3402], ["O", 0.8231, 0.3567, 0.3593], ["O", 0.8713, 0.4941, 0.5279], ["O", 0.1915, 0.8354, 0.7592], ["O", 0.577, 0.8342, 0.8837], ["O", 0.8959, 0.6759, 0.4378], ["B", 0.4838, 0.7116, 0.88], ["O", 0.7482, 0.4968, 0.7565], ["B", 0.8479, 0.6993, 0.4792], ["O", 0.7552, 0.894, 0.2608], ["B", 0.4796, 0.3715, 0.7036], ["B", 0.8971, 0.2726, 0.5236], ["O", 0.9556, 0.5772, 0.3794], ["O", 0.6698, 0.246, 0.8943], ["O", 0.254, 0.276, 0.246], ["B", 0.4062, 0.0558, 0.6491], ["B", 0.2325, 0.9635, 0.3408], ["B", 0.3078, 0.2583, 0.8706], ["Hf", 0.3478, 0.0304, 0.8658], ["O", 0.9405, 0.2772, 0.4775], ["O", 0.5219, 0.7624, 0.4483], ["B", 0.9992, 0.2234, 0.2768], ["O", 0.833, 0.9355, 0.5404], ["O", 0.6049, 0.7989, 0.584], ["Hf", 0.4491, 0.8464, 0.4031], ["O", 0.3754, 0.3039, 0.8286], ["O", 0.4835, 0.387, 0.5965], ["B", 0.7076, 0.3799, 0.7748], ["O", 0.554, 0.8777, 0.2478], ["O", 0.9491, 0.9111, 0.2776], ["Hf", 0.1225, 0.2896, 0.5796], ["B", 0.5363, 0.9726, 0.2663], ["B", 0.7976, 0.2393, 0.6545], ["B", 0.2152, 0.7828, 0.877], ["B", 0.9271, 0.7019, 0.6923], ["B", 0.2386, 0.6004, 0.8853], ["B", 0.9812, 0.1344, 0.4004], ["O", 0.6628, 0.2761, 0.7469], ["Hf", 0.0557, 0.3407, 0.6927], ["O", 0.9016, 0.3388, 0.6749], ["O", 0.7693, 0.2398, 0.5284], ["O", 0.3637, 0.6823, 0.8915], ["O", 0.8566, 0.1105, 0.3961], ["O", 0.2511, 0.3203, 0.8911], ["O", 0.2429, 0.4833, 0.5632], ["Hf", 0.1991, 0.0584, 0.5805], ["O", 0.7522, 0.1209, 0.6698], ["B", 0.1007, 0.0242, 0.3864], ["O", 0.9749, 0.829, 0.6909], ["O", 0.7996, 0.6301, 0.6894], ["O", 0.8954, 0.6977, 0.5234], ["O", 0.468, 0.0131, 0.9077], ["O", 0.4216, 0.1308, 0.6882], ["B", 0.6343, 0.6615, 0.3079], ["O", 0.7524, 0.4095, 0.4329], ["B", 0.1989, 0.609, 0.7345], ["O", 0.7496, 0.7232, 0.4772], ["O", 0.2622, 0.2488, 0.6023], ["O", 0.7377, 0.9562, 0.4565], ["O", 0.5286, 0.3711, 0.2394], ["O", 0.0021, 0.6491, 0.6935], ["B", 0.9729, 0.6285, 0.4255], ["Hf", 0.4898, 0.1352, 0.7523], ["O", 0.2164, 0.5637, 0.468], ["O", 0.9607, 0.2818, 0.5637], ["O", 0.1641, 0.0452, 0.4282], ["O", 0.0384, 0.2328, 0.7485], ["O", 0.1269, 0.3157, 0.8248], ["O", 0.2783, 0.7538, 0.4265], ["B", 0.8247, 0.846, 0.2837], ["B", 0.0697, 0.9482, 0.6931], ["B", 0.1926, 0.3728, 0.8652], ["O", 0.1464, 0.3149, 0.5009], ["O", 0.454, 0.6797, 0.3737], ["O", 0.6, 0.4269, 0.526], ["O", 0.2293, 0.8702, 0.3127], ["Hf", 0.7483, 0.1476, 0.3414], ["O", 0.207, 0.8726, 0.9012], ["O", 0.1899, 0.5458, 0.3501], ["O", 0.9983, 0.1412, 0.2435], ["B", 0.1253, 0.5498, 0.3096], ["O", 0.9959, 0.492, 0.3096], ["B", 0.956, 0.0071, 0.5305], ["Hf", 0.7053, 0.3661, 0.5023], ["O", 0.0069, 0.0525, 0.3773], ["O", 0.746, 0.2602, 0.6122], ["B", 0.3552, 0.3079, 0.7807], ["B", 0.7271, 0.1787, 0.5755], ["B", 0.132, 0.0429, 0.4761], ["O", 0.5675, 0.1985, 0.476], ["B", 0.3786, 0.3252, 0.6237], ["B", 0.9857, 0.0663, 0.6496], ["O", 0.0306, 0.1956, 0.6449], ["O", 0.3081, 0.0432, 0.7905], ["Hf", 0.4583, 0.3742, 0.3016], ["H", 0.0012, 0.9003, 0.3016], ["H", 0.5085, 0.3015, 0.2183], ["H", 0.9245, 0.0587, 0.2448], ["H", 0.179, 0.1947, 0.241], ["H", 0.7506, 0.3153, 0.9035], ["H", 0.5423, 0.8878, 0.8915], ["H", 0.5533, 0.0838, 0.9081], ["H", 0.5945, 0.651, 0.8576]]}, "structure_after_r2scan": {"lattice_angstrom": [[12.271, 0.0, 0.0], [-6.135, 10.627, 0.0], [0.0, 0.0, 27.721]], "sites_fractional": [["Mo", 0.2222, 0.7221, 0.0757], ["Te", 0.8891, 0.3912, 0.0096], ["Te", 0.8901, 0.39, 0.1397], ["Mo", 0.3871, 0.0549, 0.0747], ["Te", 0.0559, 0.7233, 0.0107], ["Te", 0.0553, 0.7236, 0.1403], ["Mo", 0.2247, 0.2237, 0.0739], ["Te", 0.89, 0.8902, 0.0098], ["Te", 0.8897, 0.8914, 0.1396], ["Mo", 0.3882, 0.5562, 0.0745], ["Te", 0.0567, 0.2242, 0.0094], ["Te", 0.0576, 0.2255, 0.1377], ["Mo", 0.5566, 0.8917, 0.075], ["Te", 0.2234, 0.5587, 0.0098], ["Te", 0.2225, 0.5555, 0.1403], ["Mo", 0.557, 0.3929, 0.0749], ["Te", 0.2222, 0.0555, 0.0092], ["Te", 0.223, 0.058, 0.14], ["Mo", 0.7241, 0.7235, 0.0749], ["Te", 0.391, 0.3915, 0.0092], ["Te", 0.3891, 0.3909, 0.1391], ["Mo", 0.8884, 0.0567, 0.0743], ["Te", 0.5565, 0.7238, 0.0104], ["Te", 0.5561, 0.7234, 0.1392], ["Mo", 0.7242, 0.2232, 0.0745], ["Te", 0.3873, 0.8873, 0.0104], ["Te", 0.3891, 0.89, 0.1398], ["Mo", 0.8881, 0.5564, 0.0753], ["Te", 0.5553, 0.2239, 0.0105], ["Te", 0.5562, 0.223, 0.1384], ["Mo", 0.0567, 0.8914, 0.0751], ["Te", 0.7234, 0.5576, 0.0097], ["Te", 0.7228, 0.5575, 0.1405], ["Mo", 0.0569, 0.3924, 0.0741], ["Te", 0.722, 0.0566, 0.0092], ["Te", 0.7237, 0.0576, 0.14], ["O", 0.728, 0.3573, 0.8163], ["O", 0.1933, 0.4257, 0.6399], ["O", 0.3949, 0.6176, 0.6142], ["O", 0.8797, 0.1834, 0.3008], ["O", 0.0952, 0.9501, 0.3504], ["B", 0.5543, 0.1246, 0.4387], ["O", 0.6405, 0.9637, 0.3762], ["O", 0.6084, 0.0637, 0.2879], ["B", 0.169, 0.6342, 0.4481], ["O", 0.3925, 0.9469, 0.2661], ["O", 0.5522, 0.8668, 0.6772], ["B", 0.7283, 0.3204, 0.3988], ["O", 0.0305, 0.0844, 0.5644], ["O", 0.1861, 0.6597, 0.8848], ["B", 0.4569, 0.6462, 0.4195], ["B", 0.4801, 0.68, 0.5768], ["O", 0.4231, 0.5329, 0.4362], ["O", 0.5991, 0.4481, 0.687], ["Hf", 0.3274, 0.6244, 0.3111], ["O", 0.4786, 0.0019, 0.4314], ["O", 0.2026, 0.672, 0.6895], ["B", 0.7298, 0.9974, 0.4125], ["O", 0.3217, 0.0416, 0.3581], ["O", 0.6487, 0.1896, 0.3999], ["O", 0.341, 0.0593, 0.6053], ["B", 0.4892, 0.9297, 0.6859], ["O", 0.2468, 0.6777, 0.7736], ["B", 0.7157, 0.5163, 0.708], ["O", 0.3792, 0.327, 0.6708], ["B", 0.9179, 0.6079, 0.5409], ["B", 0.3633, 0.169, 0.3511], ["O", 0.7318, 0.7138, 0.3092], ["B", 0.2497, 0.7848, 0.7856], ["O", 0.2216, 0.4852, 0.885], ["Hf", 0.6599, 0.8084, 0.5041], ["O", 0.678, 0.051, 0.578], ["B", 0.477, 0.3925, 0.5436], ["O", 0.8606, 0.9668, 0.6479], ["B", 0.9102, 0.4725, 0.348], ["O", 0.0064, 0.6485, 0.577], ["O", 0.2589, 0.2924, 0.7612], ["O", 0.077, 0.8695, 0.5763], ["O", 0.5347, 0.6917, 0.2854], ["O", 0.3225, 0.157, 0.8883], ["O", 0.9902, 0.9965, 0.4859], ["O", 0.1507, 0.4857, 0.7327], ["B", 0.1505, 0.2849, 0.7801], ["B", 0.2106, 0.3517, 0.2722], ["O", 0.2068, 0.0718, 0.5086], ["B", 0.0759, 0.7682, 0.5949], ["B", 0.3179, 0.8734, 0.3027], ["O", 0.4389, 0.9597, 0.6462], ["O", 0.5431, 0.5271, 0.3284], ["O", 0.2813, 0.2111, 0.3409], ["B", 0.0374, 0.2769, 0.4686], ["O", 0.4645, 0.6379, 0.5298], ["O", 0.4792, 0.9695, 0.7316], ["O", 0.3674, 0.8152, 0.3314], ["B", 0.6532, 0.2494, 0.8415], ["O", 0.0912, 0.3275, 0.2792], ["O", 0.4595, 0.3137, 0.7476], ["O", 0.5374, 0.1573, 0.8249], ["O", 0.0521, 0.2389, 0.4233], ["O", 0.5099, 0.6055, 0.8623], ["O", 0.3765, 0.3766, 0.5189], ["O", 0.2998, 0.8383, 0.8303], ["B", 0.2202, 0.9582, 0.7581], ["B", 0.2771, 0.5152, 0.6077], ["O", 0.1855, 0.6119, 0.2708], ["Hf", 0.3097, 0.4841, 0.494], ["B", 0.5977, 0.8126, 0.2655], ["O", 0.3138, 0.4574, 0.2892], ["O", 0.0482, 0.6195, 0.4509], ["O", 0.163, 0.9984, 0.7265], ["O", 0.079, 0.0265, 0.6548], ["O", 0.1498, 0.7835, 0.6349], ["Hf", 0.6934, 0.9494, 0.6317], ["B", 0.117, 0.7005, 0.6721], ["O", 0.4874, 0.2558, 0.3437], ["O", 0.8046, 0.3479, 0.3571], ["O", 0.8622, 0.4874, 0.526], ["O", 0.1922, 0.8351, 0.7581], ["O", 0.611, 0.8236, 0.8815], ["O", 0.881, 0.6679, 0.437], ["B", 0.5049, 0.7091, 0.8768], ["O", 0.7536, 0.4841, 0.7492], ["B", 0.8347, 0.6927, 0.4784], ["O", 0.725, 0.8758, 0.2633], ["B", 0.4804, 0.3625, 0.7], ["B", 0.8849, 0.2681, 0.5259], ["O", 0.9358, 0.5679, 0.3776], ["O", 0.694, 0.2351, 0.8859], ["O", 0.2471, 0.2722, 0.2515], ["B", 0.4036, 0.0503, 0.6444], ["B", 0.2055, 0.9513, 0.3418], ["B", 0.3245, 0.2588, 0.8688], ["Hf", 0.3639, 0.0303, 0.8649], ["O", 0.9268, 0.2754, 0.4794], ["O", 0.5101, 0.7575, 0.4471], ["B", 0.9857, 0.2086, 0.2766], ["O", 0.8188, 0.931, 0.541], ["O", 0.5929, 0.7908, 0.5815], ["Hf", 0.4303, 0.8394, 0.4033], ["O", 0.3939, 0.3061, 0.8265], ["O", 0.4754, 0.3813, 0.5937], ["B", 0.7162, 0.3671, 0.7672], ["O", 0.5214, 0.8583, 0.2523], ["O", 0.9176, 0.8904, 0.2787], ["Hf", 0.1119, 0.2817, 0.5796], ["B", 0.5115, 0.9605, 0.2678], ["B", 0.791, 0.227, 0.6577], ["B", 0.2319, 0.7844, 0.8753], ["B", 0.9231, 0.701, 0.6918], ["B", 0.2661, 0.6107, 0.8841], ["B", 0.9653, 0.1366, 0.3992], ["O", 0.6664, 0.2635, 0.739], ["Hf", 0.0535, 0.3313, 0.6942], ["O", 0.8958, 0.3243, 0.6787], ["O", 0.7582, 0.2368, 0.5319], ["O", 0.3907, 0.6998, 0.886], ["O", 0.84, 0.1112, 0.3962], ["O", 0.2663, 0.3178, 0.8892], ["O", 0.2313, 0.4761, 0.5622], ["Hf", 0.1896, 0.0516, 0.579], ["O", 0.7459, 0.1063, 0.6705], ["B", 0.0821, 0.0239, 0.3851], ["O", 0.9727, 0.828, 0.6941], ["O", 0.7957, 0.6299, 0.6879], ["O", 0.8802, 0.6885, 0.5227], ["O", 0.4838, 0.0263, 0.9093], ["O", 0.4311, 0.1319, 0.6822], ["B", 0.6036, 0.6396, 0.3089], ["O", 0.7422, 0.401, 0.4325], ["B", 0.1977, 0.6093, 0.7314], ["O", 0.7393, 0.7214, 0.4764], ["O", 0.2547, 0.2433, 0.6008], ["O", 0.7252, 0.9541, 0.456], ["O", 0.518, 0.3586, 0.246], ["O", 0.9976, 0.6473, 0.6915], ["B", 0.9552, 0.6177, 0.4238], ["Hf", 0.4911, 0.1296, 0.7477], ["O", 0.1989, 0.5503, 0.4665], ["O", 0.949, 0.2726, 0.5654], ["O", 0.146, 0.0464, 0.427], ["O", 0.048, 0.2336, 0.7511], ["O", 0.1487, 0.3331, 0.8241], ["O", 0.2625, 0.7458, 0.4291], ["B", 0.7927, 0.8243, 0.2844], ["B", 0.0712, 0.9454, 0.692], ["B", 0.2168, 0.3814, 0.8652], ["O", 0.1309, 0.304, 0.501], ["O", 0.4298, 0.6719, 0.3739], ["O", 0.5893, 0.423, 0.5225], ["O", 0.2023, 0.8595, 0.313], ["Hf", 0.7318, 0.1394, 0.3388], ["O", 0.225, 0.8736, 0.9001], ["O", 0.1691, 0.5389, 0.3487], ["O", 0.9996, 0.1233, 0.2501], ["B", 0.1059, 0.545, 0.3082], ["O", 0.976, 0.4851, 0.3072], ["B", 0.9423, 0.0006, 0.531], ["Hf", 0.6944, 0.3588, 0.5018], ["O", 0.9911, 0.0558, 0.3754], ["O", 0.7387, 0.2522, 0.6165], ["B", 0.3661, 0.3039, 0.7794], ["B", 0.7188, 0.1737, 0.5787], ["B", 0.1167, 0.041, 0.4751], ["O", 0.5582, 0.1914, 0.4764], ["B", 0.3718, 0.3181, 0.6216], ["B", 0.9806, 0.0566, 0.6479], ["O", 0.0246, 0.1861, 0.6457], ["O", 0.3149, 0.0453, 0.7873], ["Hf", 0.4281, 0.3555, 0.3027], ["H", 0.97, 0.8767, 0.3012], ["H", 0.5305, 0.3066, 0.2232], ["H", 0.938, 0.0352, 0.2543], ["H", 0.176, 0.188, 0.2461], ["H", 0.7754, 0.3039, 0.8947], ["H", 0.5916, 0.8871, 0.8918], ["H", 0.571, 0.0935, 0.9097], ["H", 0.5946, 0.6241, 0.8561]]}, "definitions": "The barrier for holes is the channel's valence edge less the insulator's, and that for electrons is the insulator's conduction edge less the channel's. By our own rule, the glass's valence edge passes over one filled level for every 20 anions, which in oxides usually puts it 0.2 to 0.7 eV under the highest, and with nitrogen can put it further. Its conduction edge passes over up to as many empty levels that are spread over fewer than ten atoms.", "run_times": ["r²SCAN and HSE06 on the channel in our DFT code, 2 runs (3 to 12 atoms): 17 to 235 s each on 16 vCPUs (AMD EPYC, Intel Xeon).", "melt, quench and vibrations of the glass with PET-MAD, 6 runs (117 atoms): 2,475 to 3,810 s each on 4 vCPUs (AMD EPYC).", "r²SCAN relaxation of the glass in our DFT code, 6 runs (117 atoms): 193 to 796 s each on 16 vCPUs (AMD EPYC).", "levels of the glass in our DFT code, once with HSE06 and twice with dielectric-dependent PBE0, 6 runs (117 atoms): 282 to 565 s each on 16 vCPUs (AMD EPYC, Intel Xeon).", "melt and quench of the film with PET-MAD, 16 runs (181 atoms): 1,785 to 5,230 s each on 4 vCPUs (AMD EPYC, Intel Xeon).", "relaxation of the sheet on the film with PET-MAD and D3, 16 runs (217 atoms): 656 to 1,534 s each on 4 vCPUs (AMD EPYC).", "r²SCAN+rVV10 relaxation of the stack in our DFT code, 16 runs (217 atoms): 129 to 228 s each on 16 vCPUs (AMD EPYC, Intel Xeon)."]}